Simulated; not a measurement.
{"formula": "Tl2HgGeTe4", "space_group": "I-42m", "property": "lattice thermal conductivity", "of": {"temperature_K": 600}, "method": {"name": "the phonons' Boltzmann equation with three-phonon, four-phonon and isotope scattering, and wave-like tunnelling between branches, on forces from r²SCAN+rVV10", "program": "The DFT code, phono3py 4.13 and FourPhonon 1.3, with our own scripts for the force constants", "known_error": "In our tests near 300 K, some in PBEsol, crystals that were too anharmonic for this method or had imaginary modes came out at 0.3 to 4 times the measured value."}, "notes": ["Wavevectors q are in the reciprocal axes of the conventional cell.", "The vibrations are calculated without spin–orbit coupling, which can shift them with such heavy atoms.", "The remaining notes are on the crystal's structure and ground state.", "The ground state's two gaps alone don't show whether spin–orbit coupling has inverted the bands."], "caution": "Some of these results are doubtful; see the notes after them.", "structure": {"cell": {"a": 8.421, "c": 7.121}, "sites": [["Tl", "4c", 0, 0.5, 0], ["Hg", "2a", 0, 0, 0], ["Ge", "2b", 0, 0, 0.5], ["Te", "8i", 0.1749, 0.1749, 0.2763]], "relaxed_in": "r²SCAN+rVV10", "starting_structure": "a measured one from the Crystallography Open Database"}, "values": {"conductivity_W_per_m_K": null}, "ground_state": {"method": "r²SCAN+rVV10", "program": "dft", "energy_above_hull_meV_per_atom": 0, "magnetic_order": "none"}, "notes_on_the_results": {"notes": ["The conductivity isn't settled, since in displacements as large as thermal motion's at 600 K the cubic forces are 32.5% of the harmonic ones, and we trust force constants of the lattice at rest only up to 30%. The fitted force constants give no imaginary phonon.", "Its phonons' widths are on average 23.3% of their frequencies, counting none as over 100%, where we trust this perturbation theory only up to 8%. Without four-phonon scattering, whose calculated rates are unsure once they are so high, the mean width would be 13.5%. The solution itself came to 0.19 W/(m K), as a mean over directions. That and the figures below may be far off, and count as no values. In our tests, crystals that were too anharmonic mostly came out at 0.4 to 0.9 times their measured conductivities, but CuI at 4 times. The force constants were fitted to the forces in 140 randomly displaced supercells, without the long-range forces of Born charges, for which the crystal's gap in r²SCAN+rVV10 is too narrow.", "By direction, the solution came to 0.16 W/(m K) in the plane of a and b, and 0.25 along c.", "The heat capacity is 1.31 MJ/(m³ K). In displacements as large as classical thermal motion's, the cubic forces are 32% of the harmonic ones. The strongest bonds set that figure, which says little of a loosely held atom. Over all the modes, most of which carry little heat, the phonons' widths are on average 23.3% of their frequencies, and would be 13.5% without four-phonon scattering. Four-phonon collisions make 42% of the scattering of those that carry the heat.", "Half of the heat is carried by phonons below 21 cm⁻¹, and nine tenths below 72, in a spectrum that reaches 220 and whose widest gap runs from 141 to 209. Half is carried by free paths of over 1.2 nm, in modes that hold 1.3% of the heat capacity. Half is carried by phonons that are faster than 1.1 km/s, and half by those that live longer than 1.1 ps. These medians follow whichever modes still carry the heat, so more scattering can raise them.", "By frequency, in steps of 10 cm⁻¹ from zero, the shares of the heat are 20, 28, 13, 7, 10, 6, 4, 5 and 3%, with 3% above 90. By branch, counted from the lowest at each wavevector, the first 6 carry 15, 21, 19, 3, 5 and 3%, and the other 18 together 34%.", "These are the 8 modes with the largest shares of the heat on this mesh of 1,458 wavevectors, each with its number of equivalent wavevectors, its frequency, speed and lifetime, and their joint share: branch 3 at q = (1/9, 0, 1/9), ×8, 16 cm⁻¹, 2.2 km/s, 4.7 ps, 4.2%; branch 3 at q = (1/9, 0, 0), ×4, 9 cm⁻¹, 2.1 km/s, 7.8 ps, 3.2%; branch 3 at q = (0, 0, 1/9), ×2, 14 cm⁻¹, 2.6 km/s, 8.0 ps, 3.2%; branch 2 at q = (1/9, 0, 1/9), ×8, 9 cm⁻¹, 1.3 km/s, 11 ps, 3.1%; branch 2 at q = (1/9, 0, 0), ×4, 6 cm⁻¹, 1.2 km/s, 20 ps, 2.9%; branch 1 at q = (1/9, 0, 0), ×4, 5 cm⁻¹, 1.2 km/s, 20 ps, 2.7%; branch 1 at q = (1/9, 0, 1/9), ×8, 9 cm⁻¹, 1.2 km/s, 7.9 ps, 2.0%; branch 3 at q = (1/9, 1/9, 0), ×4, 14 cm⁻¹, 2.1 km/s, 5.5 ps, 2.0%. The modes nearest Γ also stand for the longer waves that the mesh misses, so their shares, and those of the lowest frequencies, depend on the mesh. The four-phonon rates are sampled at random, so the lifetime and share of a mode that is scattered mostly that way can be far off.", "It would be 41% higher without four-phonon scattering, the same with one isotope of each element, and the same by relaxation times, which treat every collision as resisting the flow. Tunnelling between modes gives 55% of it, or 0.10 W/(m K), which is left out of the shares of the heat above. Our own correction for the longest sound waves, which phono3py's mesh samples poorly, gives 5% of the conductivity. In grains of 100 nm, whose walls scatter every phonon, it is 0.18 W/(m K), or 95% as much. That includes 0.10 W/(m K) of tunnelling, which was calculated again with the walls' scattering added to the modes' widths. Of the heat in those grains, tunnelling aside, half is carried below 25 cm⁻¹ and nine tenths below 72, and the lowest three branches carry 52%. With tunnelling, the conductivity within such a grain is 0.15 W/(m K) along a, 0.15 along b and 0.24 along c. Tunnelling isn't calculated again for the mean values without four-phonon scattering and with one isotope of each element, but is held at 0.10 W/(m K).", "By the fitted force constants, the lowest optical mode at Γ is 22 cm⁻¹, moving the atoms mostly perpendicular to c, with 57% of its kinetic energy on Tl, 29% on Hg and 14% on Te; and the lowest mode of the waves that double the cell, at the zone-boundary point q = (0, 0, 1), is 18 cm⁻¹, moving the atoms mostly along c, with 96% of its kinetic energy on Tl. Under 40 cm⁻¹ the fit can be off by tens of cm⁻¹, and can hide a weak instability. A mode can be low because its atoms are heavy, so these shares needn't show which atom is held most loosely.", "At 600 K its phonons are strongly damped. Heat then also shifts their frequencies, which is left out, and can change the value by a third or more.", "A separate calculation of its harmonic spectrum, by frozen waves, found no imaginary mode at its own wavevectors.", "The remaining notes are on the crystal's structure and ground state.", "In r²SCAN+rVV10, a gap as narrow as this crystal's is often half the real one, or less."]}, "run_times": {"this_property": ["Drawing of randomly displaced supercells: 1 s on 4 vCPUs (AMD EPYC).", "r²SCAN+rVV10 single point, 144 runs: from 12 s (24 atoms, 18 k-points) to 52 s (40 atoms, 36 k-points) on 16 vCPUs, summing to 62 min.", "phono3py and FourPhonon, phonon Boltzmann transport with three-phonon scattering and randomly sampled four-phonon processes, after a fit of force constants to given forces (8 atoms, 1,458 three-phonon q-points): 5.6 min on 16 vCPUs (Intel Xeon).", "Together these used 18 vCPU-hours."]}}